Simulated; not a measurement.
{"formula": "C18H10Cl2N2O4", "space_group": "P2_1/c", "property": "refractive index and optical absorption", "method": {"name": "r²SCAN+rVV10 by independent particles, moved to HSE06's gap, without excitons, local fields, phonons or spin–orbit coupling", "program": "dft", "known_error": "In our tests on three crystals of molecules or rare-gas atoms the refractive index was 6 to 9% too high, partly because their relaxed cells are denser than the measured ones."}, "notes": ["Local fields, which are strong in a molecule or a molecular ion, would lower the index most along its bonds, and can halve the birefringence, though they hardly changed a carbonate's.", "The onsets rest on HSE06's gap, which is too narrow in such crystals, and leave out excitons, which lower a real edge and so take back much of that error, or reverse it. In our two tests, that gap lay 0.3 and 0.4 eV above the measured edge of absorption.", "Coordinates of k are in the reciprocal axes of the conventional cell."], "caution": "Some of these results are doubtful; see the notes after them.", "structure": {"cell": {"a": 12.197, "b": 3.72, "c": 17.51, "beta": 114.03}, "sites": [["C", "4e", 0.0104, 0.1621, 0.4338], ["C", "4e", 0.0149, 0.1682, 0.8626], ["C", "4e", 0.0868, 0.6466, 0.7096], ["C", "4e", 0.1028, 0.5244, 0.0708], ["C", "4e", 0.1972, 0.7105, 0.2147], ["C", "4e", 0.2059, 0.553, 0.147], ["C", "4e", 0.3902, 0.1835, 0.9466], ["C", "4e", 0.4076, 0.0218, 0.0301], ["C", "4e", 0.4874, 0.1446, 0.9205], ["H", "4e", 0.0844, 0.5185, 0.7644], ["H", "4e", 0.1004, 0.0631, 0.8674], ["H", "4e", 0.2447, 0.1872, 0.0176], ["H", "4e", 0.2752, 0.7685, 0.7733], ["H", "4e", 0.2901, 0.0541, 0.6503], ["O", "4e", 0.2958, 0.1589, 0.4067], ["O", "4e", 0.3201, 0.0458, 0.0539], ["N", "4e", 0.1104, 0.1334, 0.5042], ["Cl", "4e", 0.4694, 0.1862, 0.3248]], "relaxed_in": "r²SCAN+rVV10", "starting_structure": "a measured one from the Crystallography Open Database"}, "values": {"refractive_index_at_long_wavelengths": 2.06, "electronic_permittivity": 4.23, "refractive_index_at_589_nm": 2.27, "refractive_index_at_589_nm_by_polarisation": {"along b": 1.95, "at 32° from a": 2.24, "at 56° from c": 2.58}, "birefringence_at_long_wavelengths": 0.492, "birefringence_at_589_nm": 0.634, "abbe_number": null, "onset_of_direct_absorption_at_1_per_μm_eV": 1.97, "onset_above_band_gap_eV": 0.18, "onset_of_direct_absorption_at_10_per_μm_eV": 2.57, "direct_absorption_at_589_nm_per_μm": 1.5, "efficiency_of_an_ideal_solar_cell_0.5_μm_thick_by_direct_absorption_percent": 19.5}, "ground_state": {"method": "r²SCAN+rVV10", "program": "dft", "energy_above_hull_meV_per_atom": 317, "magnetic_order": "none"}, "notes_on_the_results": {"notes": ["Every transition is moved up by 0.56 eV, which makes the least direct gap 1.79 eV, as in HSE06. That is also its band gap.", "The transition across r²SCAN+rVV10's least direct gap, at the zone-boundary point k = (0.5, 0, −0.5), is weak: its Kane energy 2|p|²/m is 0.02 eV, as a mean over polarisations. Several states lie at each end, and the Kane energy is summed over those at one end. The first transition at that point whose mean Kane energy is 1 eV or more lies 1.14 eV higher.", "Some polarisation reaches 1 per μm at 1.91 eV, and at 2.56 eV all of them do, a spread of 0.65 eV. The first polarisation lies along b and the last at 39° from a, 90° apart. In between, the strongest absorption falls back to 1.2 per μm, at 2.50 eV.", "Up to 9 eV, the mean ε₂, smoothed by 0.1 eV, has 5 peaks, of which the lowest in energy and the most prominent are 3.7 at 2.9 eV, 6.8 at 3.6 eV, 5.8 at 4.8 eV and 3.8 at 5.8 eV.", "Light of 589 nm lies above the direct gap, so the index there is the real part of a complex one, which we haven't tested and which can change fast with the wavelength. The mean index rises by 0.5805 from 656 to 486 nm, for an Abbe number of 2.2, which doesn't count, since the crystal absorbs at or near those wavelengths.", "Sunlight (AM1.5G) offers 20.0 mA/cm² above the band gap of 1.79 eV, of which a film 500 nm thick on a mirror, with no reflection at its front, absorbs 14.3. With only the radiative loss of a perfect absorber with that gap, a film's efficiency would be 19.5%.", "The remaining notes are on the crystal's structure and ground state.", "Its volume ends 6% smaller than in the measured structure from which it began. The calculation leaves out thermal and zero-point expansion.", "In our tests on crystals of molecules, so narrow a gap in r²SCAN+rVV10 was typically 25 to 40% narrower than HSE06's, which may itself be too narrow."]}, "run_times": {"this_property": ["HSE06 single point with band energies (72 atoms, 21 k-points, bands at 7 k-points): 50 s on 32 vCPUs (Intel Xeon).", "r²SCAN+rVV10 single point with independent-particle optics (72 atoms, 24 k-points, 12-point k-mesh for the optics, 305 bands, k·p interpolation between the k-points): 33 s on 16 vCPUs (AMD EPYC).", "r²SCAN+rVV10 single point with independent-particle optics (72 atoms, 24 k-points, 1 k-point for the optics, 86 empty bands): 35 s on 16 vCPUs (Intel Xeon).", "Together these used 45 vCPU-minutes."]}}